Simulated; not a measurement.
{"formula": "BaLa2O4", "space_group": "Fd-3m", "property": "point defect", "of": {"defect": "Cl on O's site"}, "method": {"name": "HSE06 supercell at one k-point, with the atoms held where r²SCAN left them after a search in PBEsol, and corrected for its size", "program": "VASP 6.6.1, with our DFT code for the band gap and the permittivities, and pydefect 0.10.1 for the correction"}, "notes": ["Charges from +1 to −1 were calculated, in a supercell of 56 atoms whose images lie 10.5 Å apart. There, at one mean-value k-point, away from Γ, VASP relaxed ten defect structures with PBEsol, and then, with r²SCAN, the best at each charge that the defect held. A relaxation stops, often at its first step in the second functional, once it is predicted to gain under 4 meV more in the first or 8 meV in the second, and that gain is counted. One that runs out of steps may have up to 50 meV left. The size correction (after Kumagai and Oba) uses a static permittivity of 18.3.", "Only the nearest neighbours are listed, so longer bonds may be left out.", "The remaining notes are on the crystal's structure and ground state.", "The gap in r²SCAN is typically 20 to 30% too narrow, by our tests."], "caution": "Some of these results are doubtful; see the notes after them.", "structure": {"origin_choice": 2, "cell": {"a": 10.492}, "sites": [["Ba", "8a", 0.125, 0.125, 0.125], ["La", "16d", 0.5, 0.5, 0.5], ["O", "32e", 0.2679, 0.2679, 0.2679]], "relaxed_in": "r²SCAN", "starting_structure": "a calculated one from the Materials Project"}, "values": {"host_band_gap_eV": 4.84, "stable_charges": null, "transition_levels": [{"charges": "+1/0", "above_valence_band_eV": null, "below_conduction_band_eV": null}]}, "ground_state": {"method": "r²SCAN", "program": "our DFT code", "energy_above_hull_meV_per_atom": 22, "magnetic_order": "none"}, "notes_on_the_results": {"notes": ["VASP then ran HSE06 on two of the defect's structures and on the perfect cell, with the atoms held. Those are the states that were stable in r²SCAN or might become so, and the hybrid hasn't tested any other charge. The valence-band top is the perfect cell's highest level, moved by r²SCAN's step from its k-point to the true top, and the gap of 4.8 eV is HSE06's by our DFT code.", "The study in r²SCAN has these doubts. At a charge of 0 the electron settles on La, whose empty 4f levels r²SCAN puts too low, so that charge's energy and levels aren't settled. The hybrid ran only on its structures, so a level beside a charge of 0 isn't settled here either.", "As the Fermi level rises through the gap, the defect's charge seems to go from +1 to 0. (+1/0) is shallow: no deeper state of its electron was found, and a hydrogen-like model with a calculated band mass of 0.52 free-electron masses binds it by roughly 0.021 eV. No negative state was found to be stable in the gap (but no starting structure put a second electron into the first one's distortion).", "Counting from the valence-band top, the study from r²SCAN's energies, in the same gap, has (+1/0) at 4.58 eV. That study's energy at a charge of 0 isn't plain r²SCAN's, whose self-interaction tends to spread a carrier. The trapped electron's energy is taken from its orbital, as calculated in the same structure without that carrier. Not all of that study's levels are settled.", "At a charge of +1, it has 1 Ba at 2.98 Å, 3 La at 2.99 Å and 2 O at 3.63 Å, where O had 3 La at 2.45 Å, 1 Ba at 2.60 Å and 2 O at 3.18 Å, and lies 0.6 Å off the site, and one Ba atom has moved 1.0 Å away from the defect's site.", "Much of the conduction-band bottom lies on La, whose 4f levels r²SCAN misplaces, so the defect's levels are less sure than usual. At a charge of −1 the extra electrons spread widely from each of the search's usual starting structures that settled in PBEsol, whose conduction band lies too low. So four distorted starting structures were relaxed again at a k-point where that band lies 0.69 eV higher. None gave a settled structure with those electrons localised in the gap. A DX centre isn't ruled out.", "HSE06 often makes so wide a gap too narrow, by a few tenths of an eV or, in the widest, by over 2 eV, so levels may lie further from one edge or both than is given, and one just inside the true gap may be missed.", "The remaining notes are on the crystal's structure and ground state.", "The crystal lies 22 meV per atom above another structure of this formula, one from the Materials Project in space group Pnma."], "on_the_method": {"known_error": "Twenty donors' levels were 0.13 eV from measured ones on average, but the eight deeper than 0.1 eV were 0.3 off and the worst 1.2."}}, "run_times": {"this_property": ["Our DFT code, r²SCAN single point (14 atoms, 3×3×3 k-mesh): 4 s on 4 vCPUs (Intel Xeon 6975P-C).", "Our DFT code, HSE06 single point with band energies (14 atoms, 16 k-points, bands at 1 k-point): 26 s on 16 vCPUs (AMD EPYC).", "Our DFT code, r²SCAN single point with band energies (14 atoms, 4×4×4 k-mesh, bands at 4 k-points): 9 s on 4 vCPUs (AMD EPYC).", "Our DFT code, r²SCAN DFPT Γ-point phonons, permittivity and Born charges with their ground state (14 atoms, 3×3×3 k-mesh, further k-points of its own for the field's response): 16 s on 16 vCPUs (AMD EPYC).", "pydefect, finite-size charge corrections, 13 runs: 2 to 4 s each on 4 vCPUs, summing to 31 s.", "Its runs, timed or not, include those on the perfect crystal, and the semilocal search for the defect's structures."]}}